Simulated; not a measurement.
{"formula": "B4C", "space_group": "R-3m", "property": "a U for most anions' p and metals' d shells, and the gap", "method": {"name": "ACBN0, starting from the crystal as relaxed in r²SCAN", "program": "Octopus 16.4; Quantum ESPRESSO 7.5", "run_in": "PBEsol+U by ACBN0", "as_run": ["Octopus calculated a U, less its J, for each shell below, from its own orbitals and occupations by ACBN0, self-consistently in PBEsol, without spin or spin–orbit coupling and with no atom moved."], "by_quantity": ["band gap: PBEsol with ACBN0's U's"], "in_general": "ACBN0 gives most anions' p shells and most metals' filled or filling d shells a U, from their Hartree–Fock energy, self-consistently in PBEsol without spin–orbit coupling. Its orbitals aren't orthogonalised, which can change gaps by 1 eV. A magnet starts from its ground state's order, and its orbitals' states aren't searched. On 67 crystals, four magnetic, our tests missed measured gaps by 0.5 eV on average, and by up to 2.4. Octopus calculates the U's and the bands, and Quantum ESPRESSO checks the gap with the same U's. Our own scripts read the gaps from them.", "caveats": ["This is the ideal B₁₂(CCC) structure that was first published. Real boron carbide has mostly B₁₁C icosahedra and C–B–C chains, and a model of that is calculated apart."]}, "notes": ["Octopus calculated a U, less its J, for each shell below, from its own orbitals and occupations by ACBN0, self-consistently in PBEsol, without spin or spin–orbit coupling and with no atom moved.", "The band edges were sought on the k-mesh, and at the ground state's own edges and nearest valleys."], "structure": {"cell": {"a": 5.632, "c": 12.076}, "sites": [["B", "18h", 0.1079, 0.8921, 0.3861], ["B", "18h", 0.166, 0.834, 0.1404], ["C", "3a", 0, 0, 0], ["C", "6c", 0, 0, 0.1098]], "relaxed_in": "r²SCAN", "starting_structure": "a calculated one from the Materials Project"}, "values": {"band_gap_by_ACBN0_in_eV": 1.37, "mean_U_of_the_most_electronegative_anion's_p_shell_by_ACBN0_in_eV": 2.7}, "notes_on_the_results": {"notes": ["Hubbard U: C1 2p 3.81 and C2 2p 2.17 eV. No other shell gets one. A state counts towards a U by its share on that shell, so the U is smaller, often by half, where the shell's band mixes with another.", "Band gap: those U's give 1.37 eV (Quantum ESPRESSO, which checks it, gives 1.37 eV). It is indirect, and the least direct one is 1.39 eV. In plain PBEsol, on the same structure, the gap is 1.49 eV."]}, "run_times": {"this_calculation": ["Octopus, PBEsol ACBN0 self-consistent DFT+U ground state with a second run without U (15 atoms, 4×4×4 k-mesh, 32×32×32 real-space grid): 5.9 min on 16 vCPUs (AMD EPYC)."]}}